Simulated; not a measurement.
{"formula": "SnSb3Se6", "space_group": "P2_1/m", "property": "plasma frequency and Fermi velocity", "method": {"name": "r²SCAN+rVV10", "program": "The DFT code and BoltzTraP2 26.3.1", "known_error": "In our tests on 28 metals, its plasma frequencies missed the measured ones by 13% in the median and were mostly too high, most of all in the magnets Fe and FeSn, at 1.7 and 2.6 times the measured."}, "notes": ["BoltzTraP2 interpolated the bands from 784 irreducible k-points. The sums over the Fermi surface are at 300 K, without spin–orbit coupling. The plasma frequency is Drude's, unscreened. All electrons are taken to have one mean free path λ, which isn't calculated. Correlations that make electrons heavier are left out."], "caution": "The crystal's structure or ground state is in some doubt; see the notes after the results.", "structure": {"cell": {"a": 11.835, "b": 3.934, "c": 12.403, "beta": 107.55}, "sites": [["Sn", "2e", 0.1711, 0.25, 0.4837], ["Sb", "2e", 0.3519, 0.25, 0.9494], ["Sb", "2e", 0.587, 0.25, 0.6411], ["Sb", "2e", 0.9455, 0.25, 0.1751], ["Se", "2e", -0.0079, 0.25, 0.6274], ["Se", "2e", 0.1324, 0.25, 0.9861], ["Se", "2e", 0.246, 0.25, 0.2883], ["Se", "2e", 0.567, 0.25, 0.8829], ["Se", "2e", 0.6113, 0.25, 0.4346], ["Se", "2e", 0.7431, 0.25, 0.2217]], "relaxed_in": "r²SCAN+rVV10", "starting_structure": "a calculated one from the Alexandria database"}, "values": {"plasma_frequency_eV": 1.37, "rms_fermi_velocity_1e5_m_per_s": 2.65, "resistivity_times_mean_free_path_1e-16_ohm_m2": 75.0, "lowest_plasma_frequency_eV": 0.8, "highest_plasma_frequency_eV": 1.81, "resistivity_times_mean_free_path_along_best_axis_1e-16_ohm_m2": 46.4, "resistivity_times_mean_free_path_along_worst_axis_1e-16_ohm_m2": 173}, "ground_state": {"method": "r²SCAN+rVV10", "program": "dft", "energy_above_hull_meV_per_atom": 59, "magnetic_order": "none"}, "notes_on_the_results": {"notes": ["The plasma frequency is 1.81 eV along b, 1.29 at 6° from the normal to the bc plane and 0.80 at 6° from c, with a root mean square of 1.37. On their own k-mesh, these sums have 0.28 states per eV and atom at the Fermi level.", "The resistivity times λ is 46.4 × 10⁻¹⁶ Ω m² along b, 79.2 at 2° from the normal to the bc plane and 173 at 2° from c, with a harmonic mean of 75.0.", "The remaining notes are on the crystal's structure and ground state.", "Started from a learned potential's guess instead, DFT relaxes the crystal into another form, with space group P2_1/m and 27.67 Å³ per atom, which is 16 meV per atom lower, and which the energy above the hull doesn't count."]}, "run_times": {"this_property": ["r²SCAN+rVV10 single point with band energies, 7 runs (20 atoms, 90 k-points): from 22 s (bands at 44 k-points) to 97 s (bands at 784 k-points) on 16 vCPUs (AMD EPYC), summing to 6.8 min.", "BoltzTraP2, band interpolation and Boltzmann transport, 4 runs (20 atoms): from 2 s (5 bands, 44 irreducible k-points) to 5 s (6 bands, 784 irreducible k-points) on 4 vCPUs (AMD EPYC), summing to 11 s.", "Together these used 1.8 vCPU-hours."]}}